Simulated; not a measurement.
{"subject": "Diffusion of La in place of Hf, with one Hf vacancy, at charge -5, along the (111) twin boundary of HfO2 (monoclinic)", "series": ["Vacancies, alone or with a guest, diffusing along the (111) twin boundary of HfO2 (monoclinic), in which the moving element or its charge changes", "Diffusion of La in place of Hf, with one Hf vacancy, at charge -5, along grain boundaries of HfO2 (monoclinic), in which the boundary changes"], "method": "Plane-wave PAW r²SCAN, at a cutoff of 540 eV, with no spin–orbit coupling, zero-point energy, tunnelling or entropy. The periodic cell has 396 sites and one defect, 12.4 Å from its images. Its size is fixed, as are the atoms at its second boundary, 16.5 Å away on one side and 14.7 Å on the other side. The perfect crystal's cell has 240 sites, and meshes that are about as dense. A learned potential proposed the defect's forms and the hops between them, some of several atoms at once, within about 4.5 Å of the boundary. An optimiser of ours then relaxed on r²SCAN's forces the forms that might be lowest, and the forms and saddles of the lowest routes, aiming at 0.03 eV/Å, on 2 k-points and with a Gaussian smearing of 0.01 eV. Those runs had no spin. For some lesser hop it found only a path that stays under the route's top, and no saddle. Hops in which atoms pass from site to site in a ring round the cell were left out. Each relaxed hop was traced from end to end, in steps that move no atom by more than about 0.7 Å, so a short one may have no points but its ends and its top. No frequencies were calculated. Each energy is a single point on 2 k-points, with a search for lower electronic states, extrapolated from a smearing of 0.01 eV. In the hybrids that search is the program's lighter one. The other methods are such single points on r²SCAN's deciding structures, on 2 k-points, scaled to their own volume of HfO2: HSE06 (510 eV, lengths × 1), DD-PBE0 (510 eV, lengths × 1.001) and PBEsol (510 eV, lengths × 0.9974). Lengths, charges and moments are r²SCAN's. DD-PBE0 is a dielectric-dependent hybrid, whose share of exact exchange, 0.22, is one over r²SCAN's electronic permittivity of the host. The cell's charge is fixed, on a uniform background, with no correction for its images. Levels are means over the k-points, counted from the perfect crystal's valence edge. One with little share near the defect is the host's. The cell's charge bends the bands, and so shifts them by tenths of an eV or more. A route is a chain of hops that carries La on without end, at least partly along the named direction, and its migration barrier is its highest point over that defect's lowest form. A guest and its vacancy or extra atom travel together, within about half the cell's width, so routes on which they part are left out. The perfect crystal's search was also given the hops of a route that a separate search of ours had found. Of the host's atoms only Hf was sent from site to site, so forms and routes with antisites weren't sought, though any that turned up count. They could raise or lower the barrier. Each migration barrier counts from the lowest state in its own cell, so where the boundary binds the mover it can have a higher one than the crystal and still carry more.", "known_errors": "In random cases with a gap, a second search, twice as hard and on another potential, changed the easiest direction's value by 0.14 eV on average (10% of the mean value), and by over 0.1 eV in 2 of 12, and the other direction's by 0.05 eV on average (3% of the mean value), and by over 0.1 eV in 1 of 10. In tests, mostly of metals' grain boundaries, a new search in a cell of about twice the area changed the easiest direction's value by 0.15 eV on average (8% of the mean value), and by over 0.1 eV in 7 of 12, and the other direction's by 0.13 eV on average (6% of the mean value), and by over 0.1 eV in 3 of 11. One ordered boundary or interface at 0 K isn't a real one, which is more disordered and has many routes.", "lab_check": "This sort missed its lab check, of migration barriers in oxides. The mean error of r²SCAN was 2.69 eV for 6 measured activation energies, none in HfO₂ (75% of their size, with all of ours too low). Differences between movers in one oxide were off by 2.33 eV, or 166% of their measured size. A measured one can include the cost of forming the defect, which a migration barrier doesn't.", "clean_boundary": {"method": "r²SCAN", "crystal": "monoclinic", "disorientation_deg": 114.03, "energy_J_m2": 1.051, "excess_volume_A": 0.11, "work_of_separation_J_m2": 1.89, "roomiest_hole_radius_A": 2.18, "roomiest_hole_radius_in_the_bulk_A": 2.03, "repeat_in_coincidence_cells": 1, "found_by": "A search of 1,242 trials on interatomic potentials, ranked by the learned PET-MAD, varied the grains' slide, the boundary's number of atoms and its repeat, at the crystal's composition. r²SCAN relaxed the lowest candidates, and this is the lowest of those that ended soundly, or the simplest that ties with it.", "electron's_potential_in_the_upper_grain_over_the_lower_eV": -0.22}, "gap_of_the_perfect_crystal_eV": {"r²SCAN": 4.59, "HSE06": 5.68, "DD-PBE0": 6.15, "PBEsol": 4.0}, "doubts": ["Some of these results are doubtful; see the notes after them."], "in_the_perfect_crystal": [{"defect": "La in place of Hf, with one Hf vacancy", "searched": {"PET-MAD": {"starts": 73, "forms": 74, "paths": 133}, "r²SCAN": {"forms": 30, "paths": 19, "further_tops_looked_at": 5}}, "forms": [{"form": "A", "La": {"neighbours_A": {"O": [2.19, 2.29, 2.31, 2.46, 2.56, 2.76]}, "next_atom_beyond_those_A": 2.97, "Voronoi_volume_A3": 14.2, "from_the_nearest_Hf_site_A": 0.67, "Bader_charge_e": 2.16}, "emptiest_Hf_site_before_it_was_emptied": {"neighbours_A": {"O": [2.04, 2.05, 2.14, 2.14, 2.16, 2.24, 2.25]}, "next_atom_beyond_those_A": 3.31, "Voronoi_volume_A3": 9.2}, "nearest_atom_to_that_site_now_A": 2.14, "La_to_that_A": 2.68, "host_atoms_well_off_their_sites": 1, "levels": {"r²SCAN": {"highest_filled": {"eV": 0.51, "share_near_the_defect": 0.75}, "lowest_empty": {"eV": 4.63, "share_near_the_defect": 0.01}}, "HSE06": {"highest_filled": {"eV": 0.55, "share_near_the_defect": 0.76}, "lowest_empty": {"eV": 5.73, "share_near_the_defect": 0.01}}}, "over_the_lowest_form_eV": {"r²SCAN": 0.0}}, {"form": "B", "La": {"neighbours_A": {"O": [2.21, 2.27, 2.35, 2.36, 2.49, 2.54, 2.56]}, "next_atom_beyond_those_A": 3.34, "Voronoi_volume_A3": 12.9, "from_the_nearest_Hf_site_A": 0.25, "Bader_charge_e": 2.13}, "emptiest_Hf_site_before_it_was_emptied": {"neighbours_A": {"O": [2.04, 2.05, 2.14, 2.14, 2.16, 2.24, 2.25]}, "next_atom_beyond_those_A": 3.31, "Voronoi_volume_A3": 9.2}, "nearest_atom_to_that_site_now_A": 2.13, "La_to_that_A": 3.21, "levels": {"r²SCAN": {"highest_filled": {"eV": 0.47, "share_near_the_defect": 0.74}, "lowest_empty": {"eV": 4.63, "share_near_the_defect": 0.01}}}, "over_the_lowest_form_eV": {"r²SCAN": 0.73}}, {"form": "C", "La": {"neighbours_A": {"O": [2.26, 2.3, 2.3, 2.36, 2.44, 2.45, 2.51]}, "next_atom_beyond_those_A": 3.26, "Voronoi_volume_A3": 12.5, "from_the_nearest_Hf_site_A": 0.18, "Bader_charge_e": 2.13}, "emptiest_Hf_site_before_it_was_emptied": {"neighbours_A": {"O": [2.04, 2.05, 2.14, 2.14, 2.16, 2.24, 2.25]}, "next_atom_beyond_those_A": 3.31, "Voronoi_volume_A3": 9.2}, "nearest_atom_to_that_site_now_A": 2.17, "La_to_that_A": 3.24, "levels": {"r²SCAN": {"highest_filled": {"eV": 0.53, "share_near_the_defect": 0.72}, "lowest_empty": {"eV": 4.62, "share_near_the_defect": 0.02}}}, "over_the_lowest_form_eV": {"r²SCAN": 0.81}}, {"form": "D", "La": {"neighbours_A": {"O": [2.17, 2.24, 2.37, 2.42, 2.46, 2.48, 2.55]}, "next_atom_beyond_those_A": 3.34, "Voronoi_volume_A3": 12.6, "from_the_nearest_Hf_site_A": 0.2, "Bader_charge_e": 2.1}, "emptiest_Hf_site_before_it_was_emptied": {"neighbours_A": {"O": [2.04, 2.05, 2.14, 2.14, 2.16, 2.24, 2.25]}, "next_atom_beyond_those_A": 3.31, "Voronoi_volume_A3": 9.2}, "nearest_atom_to_that_site_now_A": 2.04, "La_to_that_A": 3.77, "levels": {"r²SCAN": {"highest_filled": {"eV": 0.87, "share_near_the_defect": 0.89}, "lowest_empty": {"eV": 4.63, "share_near_the_defect": 0.01}}}, "over_the_lowest_form_eV": {"r²SCAN": 0.89}}, {"form": "E", "La": {"neighbours_A": {"O": [2.25, 2.28, 2.35, 2.38, 2.5, 2.52, 2.55, 2.57]}, "next_atom_beyond_those_A": 3.39, "Voronoi_volume_A3": 11.9, "from_the_nearest_Hf_site_A": 0.22, "Bader_charge_e": 2.12}, "emptiest_Hf_site_before_it_was_emptied": {"neighbours_A": {"O": [2.04, 2.05, 2.14, 2.14, 2.16, 2.24, 2.25]}, "next_atom_beyond_those_A": 3.31, "Voronoi_volume_A3": 9.2}, "nearest_atom_to_that_site_now_A": 2.09, "La_to_that_A": 3.26, "host_atoms_well_off_their_sites": 2, "levels": {"r²SCAN": {"highest_filled": {"eV": 0.69, "share_near_the_defect": 0.68}, "lowest_empty": {"eV": 4.62, "share_near_the_defect": 0.01}}}, "over_the_lowest_form_eV": {"r²SCAN": 1.74}}], "main_hops": [{"hop": 1, "between_forms": ["B", "C"], "atoms_that_move_A": [["La", 3.03]], "La_at_the_top": {"neighbours_A": {"O": [2.2, 2.23, 2.24]}, "next_atom_beyond_those_A": 2.58, "Voronoi_volume_A3": 14.9, "Bader_charge_e": 2.11}, "levels": {"r²SCAN": {"highest_filled": {"eV": 0.4, "share_near_the_defect": 0.68}, "lowest_empty": {"eV": 4.62, "share_near_the_defect": 0.02}}}, "top_over_its_two_ends_eV": {"r²SCAN": [0.94, 0.86]}, "top_over_the_lowest_form_eV": {"r²SCAN": 1.67}}, {"hop": 2, "between_forms": ["E", "D"], "atoms_that_move_A": [["Hf", 2.62], ["O", 1.3], ["O", 1.08]], "Hf_at_the_top": {"neighbours_A": {"O": [1.92, 1.99, 2.08, 2.12]}, "next_atom_beyond_those_A": 2.44, "Voronoi_volume_A3": 11.3, "Bader_charge_e": 2.69}, "levels": {"r²SCAN": {"highest_filled": {"eV": 0.34, "share_near_the_defect": 0.82}, "lowest_empty": {"eV": 4.63, "share_near_the_defect": 0.04}}, "HSE06": {"highest_filled": {"eV": 0.35, "share_near_the_defect": 0.82}, "lowest_empty": {"eV": 5.73, "share_near_the_defect": 0.04}}}, "top_over_its_two_ends_eV": {"r²SCAN": [1.3, 2.15]}, "top_over_the_lowest_form_eV": {"r²SCAN": 3.04}}], "lowest_route_in_any_direction": {"hops_in_a_repeat": 12, "repeat_A": 5.29, "highest_hop": 2, "migration_barrier_eV": {"r²SCAN": 3.04, "HSE06": 2.99, "DD-PBE0": 2.97, "PBEsol": 2.88}}}], "at_the_boundary": [{"defect": "La in place of Hf, with one Hf vacancy", "searched": {"PET-MAD": {"starts": 292, "forms": 348, "paths": 175}, "r²SCAN": {"forms": 41, "paths": 20, "further_tops_looked_at": 14}}, "forms": [{"form": "A", "La": {"height_A": 1.58, "neighbours_A": {"O": [2.33, 2.35, 2.45, 2.48, 2.5, 2.52, 2.56, 2.68]}, "next_atom_beyond_those_A": 3.32, "Voronoi_volume_A3": 13.3, "from_the_nearest_Hf_site_A": 0.45, "Bader_charge_e": 2.19}, "emptiest_Hf_site_before_it_was_emptied": {"height_A": 1.57, "neighbours_A": {"O": [1.97, 2.1, 2.16, 2.18, 2.19, 2.28, 2.45]}, "next_atom_beyond_those_A": 3.34, "Voronoi_volume_A3": 9.7}, "nearest_atom_to_that_site_now_A": 1.99, "La_to_that_A": 3.02, "levels": {"r²SCAN": {"highest_filled": {"eV": 1.04, "share_near_the_defect": 0.35}, "lowest_empty": {"eV": 4.5, "share_near_the_defect": 0.0}}, "HSE06": {"highest_filled": {"eV": 1.1, "share_near_the_defect": 0.38}, "lowest_empty": {"eV": 5.59, "share_near_the_defect": 0.0}}}, "over_the_lowest_form_eV": {"r²SCAN": 0.0}}, {"form": "B", "La": {"height_A": 1.39, "neighbours_A": {"O": [2.29, 2.33, 2.33, 2.33, 2.45, 2.55]}, "next_atom_beyond_those_A": 3.01, "Voronoi_volume_A3": 13.8, "from_the_nearest_Hf_site_A": 0.32, "Bader_charge_e": 2.16}, "emptiest_Hf_site_before_it_was_emptied": {"height_A": 1.57, "neighbours_A": {"O": [1.97, 2.1, 2.16, 2.18, 2.19, 2.28, 2.45]}, "next_atom_beyond_those_A": 3.34, "Voronoi_volume_A3": 9.7}, "nearest_atom_to_that_site_now_A": 1.95, "La_to_that_A": 6.08, "levels": {"r²SCAN": {"highest_filled": {"eV": 1.05, "share_near_the_defect": 0.36}, "lowest_empty": {"eV": 4.48, "share_near_the_defect": 0.0}}}, "over_the_lowest_form_eV": {"r²SCAN": 0.66}}, {"form": "C", "La": {"height_A": 1.46, "neighbours_A": {"O": [2.26, 2.34, 2.35, 2.39, 2.39, 2.53, 2.95]}, "next_atom_beyond_those_A": 3.43, "Voronoi_volume_A3": 13.6, "from_the_nearest_Hf_site_A": 0.31, "Bader_charge_e": 2.17}, "emptiest_Hf_site_before_it_was_emptied": {"height_A": 1.57, "neighbours_A": {"O": [1.97, 2.1, 2.16, 2.18, 2.19, 2.28, 2.45]}, "next_atom_beyond_those_A": 3.34, "Voronoi_volume_A3": 9.7}, "nearest_atom_to_that_site_now_A": 1.99, "La_to_that_A": 3.4, "levels": {"r²SCAN": {"highest_filled": {"eV": 1.16, "share_near_the_defect": 0.78}, "lowest_empty": {"eV": 4.49, "share_near_the_defect": 0.0}}}, "over_the_lowest_form_eV": {"r²SCAN": 0.92}}, {"form": "D", "La": {"height_A": 1.59, "neighbours_A": {"O": [2.17, 2.35, 2.39, 2.42, 2.44, 2.56, 2.62]}, "next_atom_beyond_those_A": 3.34, "Voronoi_volume_A3": 13.3, "from_the_nearest_Hf_site_A": 0.1, "Bader_charge_e": 2.13}, "emptiest_Hf_site_before_it_was_emptied": {"height_A": 1.71, "neighbours_A": {"O": [2.01, 2.05, 2.09, 2.13, 2.14, 2.22]}, "next_atom_beyond_those_A": 3.28, "Voronoi_volume_A3": 9.9}, "nearest_atom_to_that_site_now_A": 2.11, "La_to_that_A": 3.62, "levels": {"r²SCAN": {"highest_filled": {"eV": 0.96, "share_near_the_defect": 0.36}, "lowest_empty": {"eV": 4.49, "share_near_the_defect": 0.0}}}, "over_the_lowest_form_eV": {"r²SCAN": 2.37}}, {"form": "E", "La": {"height_A": 1.44, "neighbours_A": {"O": [2.27, 2.32, 2.37, 2.37, 2.4, 2.42]}, "next_atom_beyond_those_A": 3.0, "Voronoi_volume_A3": 13.5, "from_the_nearest_Hf_site_A": 0.31, "Bader_charge_e": 2.17}, "emptiest_Hf_site_before_it_was_emptied": {"height_A": 1.88, "neighbours_A": {"O": [2.04, 2.05, 2.14, 2.15, 2.16, 2.22, 2.22]}, "next_atom_beyond_those_A": 3.25, "Voronoi_volume_A3": 9.2}, "nearest_atom_to_that_site_now_A": 2.08, "La_to_that_A": 3.31, "levels": {"r²SCAN": {"highest_filled": {"eV": 0.98, "share_near_the_defect": 0.73}, "lowest_empty": {"eV": 4.49, "share_near_the_defect": 0.0}}}, "over_the_lowest_form_eV": {"r²SCAN": 2.49}}], "main_hops": [{"hop": 1, "between_forms": ["C", "D"], "atoms_that_move_A": [["La", 3.43]], "La_at_the_top": {"height_A": 1.97, "neighbours_A": {"O": [2.16, 2.19]}, "next_atom_beyond_those_A": 2.46, "Voronoi_volume_A3": 15.0, "Bader_charge_e": 2.14}, "levels": {"r²SCAN": {"highest_filled": {"eV": 1.0, "share_near_the_defect": 0.77}, "lowest_empty": {"eV": 4.5, "share_near_the_defect": 0.0}}}, "top_over_its_two_ends_eV": {"r²SCAN": [2.66, 1.22]}, "top_over_the_lowest_form_eV": {"r²SCAN": 3.58}}, {"hop": 2, "between_forms": ["E", "B"], "atoms_that_move_A": [["Hf", 3.78]], "Hf_at_the_top": {"height_A": 1.46, "neighbours_A": {"O": [1.93, 2.1, 2.1, 2.13, 2.22]}, "next_atom_beyond_those_A": 2.6, "Voronoi_volume_A3": 10.7, "Bader_charge_e": 2.7}, "levels": {"r²SCAN": {"highest_filled": {"eV": 0.99, "share_near_the_defect": 0.42}, "lowest_empty": {"eV": 4.5, "share_near_the_defect": 0.0}}, "HSE06": {"highest_filled": {"eV": 1.04, "share_near_the_defect": 0.48}, "lowest_empty": {"eV": 5.59, "share_near_the_defect": 0.0}}}, "top_over_its_two_ends_eV": {"r²SCAN": [2.02, 3.85]}, "top_over_the_lowest_form_eV": {"r²SCAN": 4.51}}], "lowest_route_along_[1-10]": {"hops_in_a_repeat": 21, "repeat_A": {"[1-10]": 3.08, "normal to [1-10]": 6.74}, "highest_hop": 2, "migration_barrier_eV": {"r²SCAN": 4.51, "HSE06": 4.6, "DD-PBE0": 4.57, "PBEsol": 4.26}}, "lowest_route_along_the_normal_to_[1-10]": {"hops_in_a_repeat": 21, "repeat_A": {"[1-10]": 3.08, "normal to [1-10]": 6.74}, "highest_hop": 2, "migration_barrier_eV": {"r²SCAN": 4.51, "HSE06": 4.6, "DD-PBE0": 4.57, "PBEsol": 4.26}}}], "result": {"in the perfect crystal": {"migration_barrier_eV": {"r²SCAN": 3.04, "HSE06": 2.99, "DD-PBE0": 2.97, "PBEsol": 2.88}}, "along [1-10]": {"migration_barrier_eV": {"r²SCAN": 4.51, "HSE06": 4.6, "DD-PBE0": 4.57, "PBEsol": 4.26}}, "along the normal to [1-10]": {"migration_barrier_eV": {"r²SCAN": 4.51, "HSE06": 4.6, "DD-PBE0": 4.57, "PBEsol": 4.26}}, "easiest_direction_less_the_perfect_crystal_eV": {"r²SCAN": 1.47, "HSE06": 1.61, "DD-PBE0": 1.6, "PBEsol": 1.39}, "agreement": "The methods agree on the sign. In r²SCAN, HSE06, DD-PBE0 and PBEsol the migration barrier is higher along the boundary. They span 0.22 eV, or 14% of the largest. A charged cell gives no segregation energy, so this doesn't say whether the boundary carries more or less than the crystal. A barrier can be higher only because the defect is bound.", "log10_rates": {"about": "The common logarithm of (kT/h) exp(−E/kT), per second, with that migration barrier as E. The prefactor is assumed, and entropies and correlation are left out, so it may be off by a few powers of ten. It's for a defect that is already there.", "at_400_C": {"easiest direction": {"r²SCAN": -20.6, "HSE06": -21.3, "DD-PBE0": -21.1, "PBEsol": -18.7, "spread": 2.6}, "perfect crystal": {"r²SCAN": -9.6, "HSE06": -9.2, "DD-PBE0": -9.1, "PBEsol": -8.4, "spread": 1.2}}, "at_1000_C": {"easiest direction": {"r²SCAN": -4.4, "HSE06": -4.8, "DD-PBE0": -4.7, "PBEsol": -3.4, "spread": 1.4}, "perfect crystal": {"r²SCAN": 1.4, "HSE06": 1.6, "DD-PBE0": 1.7, "PBEsol": 2.0, "spread": 0.6}}}}, "structures": {"of": "La in place of Hf, with one Hf vacancy, at the boundary, relaxed in r²SCAN", "cell_A": [[11.4836, 6.7397, 0.0], [-10.3562, 6.7397, 0.0], [0.2605, 3.8348, 31.2499]], "boundary_at_z_A": 15.62, "symbols": "O O O O O O O O O O O O O O O O O O O O O O O O O O O O O O Hf Hf Hf Hf Hf Hf Hf Hf Hf Hf Hf Hf Hf Hf Hf Hf Hf Hf Hf Hf Hf Hf Hf Hf O O O O O O O O O O O O O O O O O O O O O O O O O O O O O O O O O O O O O O O O O O O O O O O O O O O O O O O O O O O O O O O O O O O O O O O O O O O O O O O O O O O O O O O O O O O O O O O O O O O O O O O O O O O O O O O O O O O O O O O O O O O O O O O O O O O O O O O O O O O O O O O O O O O O O O O O O O O O O O O O O O O O O O O O O O O O O O O O O O O O O O O O O O O O O O O O O O O O O O O O O O O O O O O O O O O O O O O O O O O O O O O O O O O O O O O O O O Hf Hf Hf Hf Hf Hf Hf Hf Hf Hf Hf Hf Hf Hf Hf Hf Hf Hf Hf Hf Hf Hf Hf Hf Hf Hf Hf Hf Hf Hf Hf Hf Hf Hf Hf Hf Hf Hf Hf Hf Hf Hf Hf Hf Hf Hf Hf Hf Hf Hf Hf Hf Hf Hf Hf Hf Hf Hf Hf Hf Hf Hf Hf Hf Hf Hf Hf Hf Hf Hf Hf Hf Hf Hf Hf Hf Hf Hf Hf Hf Hf Hf Hf Hf Hf Hf Hf Hf Hf Hf Hf Hf Hf Hf Hf Hf Hf Hf Hf Hf Hf Hf Hf Hf Hf Hf La", "lowest_form_A": [[-1.6, 3.82, 0.24], [0.1, 6.03, 0.84], [3.37, 4.89, 0.87], [-1.16, 10.01, 29.4], [-0.01, 6.81, 29.51], [4.21, 7.61, 29.58], [2.08, 9.32, 29.64], [4.9, 5.2, 30.26], [2.14, 6.07, 30.63], [7.23, 4.02, 30.65], [-4.68, 10.56, 0.24], [-2.97, 12.77, 0.84], [0.3, 11.63, 0.87], [-4.24, 16.74, 29.4], [-3.08, 13.55, 29.51], [1.14, 14.35, 29.58], [-1.0, 16.06, 29.64], [1.83, 11.94, 30.26], [-0.93, 12.81, 30.63], [4.15, 10.76, 30.65], [2.6, 10.56, 0.24], [4.31, 12.77, 0.84], [7.58, 11.63, 0.87], [3.04, 16.74, 29.4], [4.2, 13.55, 29.51], [8.42, 14.35, 29.58], [6.28, 16.06, 29.64], [9.11, 11.94, 30.26], [6.35, 12.81, 30.63], [11.43, 10.76, 30.65], [3.79, 2.83, 0.18], [-0.14, 2.33, 0.31], [2.02, 6.42, 0.31], [-1.9, 5.86, 0.51], [5.4, 6.16, 28.51], [1.6, 5.6, 28.62], [0.35, 8.75, 28.68], [4.1, 9.41, 28.82], [0.71, 9.57, 0.18], [-3.21, 9.07, 0.31], [-1.05, 13.16, 0.31], [-4.97, 12.6, 0.51], [2.32, 12.9, 28.51], [-1.48, 12.34, 28.62], [-2.73, 15.49, 28.68], [1.02, 16.15, 28.82], [7.99, 9.57, 0.18], [4.07, 9.07, 0.31], [6.23, 13.16, 0.31], [2.31, 12.6, 0.51], [9.6, 12.9, 28.51], [5.8, 12.34, 28.62], [4.55, 15.49, 28.68], [8.3, 16.15, 28.82], [5.38, 1.52, 1.31], [0.86, 0.89, 1.56], [0.51, 3.42, 1.88], [3.24, 2.65, 2.22], [-1.85, 5.15, 2.5], [2.0, 6.08, 2.63], [2.87, 0.48, 3.65], [6.74, 1.59, 3.84], [1.67, 3.9, 4.07], [4.51, 3.22, 4.31], [3.94, 5.68, 4.78], [-0.46, 4.97, 5.0], [1.74, 7.35, 5.26], [1.43, 1.64, 5.43], [-0.83, 2.79, 6.46], [3.05, 3.82, 6.63], [-2.02, 6.19, 6.88], [0.83, 5.5, 7.12], [3.36, 1.23, 7.59], [3.12, 7.27, 7.82], [1.13, 2.88, 8.05], [5.01, 3.93, 8.23], [2.76, 5.08, 9.25], [-0.64, 6.08, 9.42], [4.65, 1.75, 9.71], [-2.84, 7.79, 9.92], [-0.34, 3.51, 10.4], [2.5, 2.81, 10.6], [4.74, 5.15, 10.83], [1.31, 6.24, 11.03], [-0.92, 7.36, 11.98], [6.08, 1.5, 12.22], [0.94, 4.06, 12.47], [3.77, 3.33, 12.71], [3.31, 5.87, 13.09], [-1.16, 5.2, 13.48], [0.8, 1.82, 13.83], [0.98, 7.43, 13.72], [5.85, 2.89, 14.43], [4.44, 6.35, 15.23], [2.35, 4.24, 15.02], [-0.29, 5.4, 15.78], [-0.75, 8.04, 16.4], [0.25, 2.98, 16.42], [4.59, 3.73, 16.43], [2.12, 7.46, 16.17], [5.02, 5.91, 18.07], [0.87, 4.93, 18.25], [5.99, 2.53, 18.39], [3.12, 3.22, 18.56], [0.55, 7.55, 18.98], [-2.22, 8.21, 19.26], [2.84, 6.04, 19.61], [6.35, 4.76, 19.81], [1.21, 3.66, 20.77], [4.62, 2.6, 20.95], [-0.65, 7.02, 21.15], [3.74, 7.73, 21.49], [4.31, 5.22, 21.86], [1.46, 5.91, 22.15], [6.55, 3.54, 22.39], [-0.43, 9.24, 22.57], [1.82, 8.1, 23.58], [5.25, 7.02, 23.75], [3.0, 4.67, 23.99], [0.18, 5.4, 24.24], [-2.38, 9.66, 24.68], [5.15, 3.61, 24.94], [-0.12, 7.97, 25.18], [3.27, 6.93, 25.36], [5.47, 5.8, 26.36], [1.62, 4.68, 26.62], [3.6, 9.15, 26.82], [0.79, 9.78, 27.04], [1.43, 7.33, 27.54], [-1.5, 8.08, 27.67], [3.52, 5.58, 27.98], [6.93, 4.7, 28.1], [2.3, 8.26, 1.31], [-2.21, 7.63, 1.56], [-2.57, 10.16, 1.89], [0.16, 9.39, 2.22], [-4.92, 11.89, 2.5], [-1.08, 12.82, 2.63], [-0.21, 7.22, 3.64], [3.67, 8.33, 3.84], [-1.41, 10.64, 4.07], [1.44, 9.96, 4.3], [0.87, 12.42, 4.78], [-3.53, 11.7, 5.0], [-1.33, 14.08, 5.26], [-1.65, 8.38, 5.43], [-3.9, 9.53, 6.46], [-0.02, 10.56, 6.63], [-5.08, 12.94, 6.87], [-2.24, 12.24, 7.11], [0.27, 7.96, 7.59], [0.05, 14.0, 7.82], [-1.94, 9.64, 8.06], [1.94, 10.67, 8.23], [-0.31, 11.82, 9.26], [-3.7, 12.84, 9.41], [1.57, 8.49, 9.69], [-5.93, 14.54, 9.93], [-3.41, 10.24, 10.42], [-0.55, 9.57, 10.64], [1.66, 11.86, 10.84], [-1.75, 12.97, 11.04], [-4.01, 14.12, 12.0], [2.95, 8.35, 12.2], [-2.1, 10.8, 12.5], [0.59, 10.06, 12.84], [0.26, 12.58, 13.15], [-4.2, 11.94, 13.42], [-2.21, 8.55, 13.87], [-2.07, 14.05, 13.71], [2.73, 9.7, 14.44], [1.42, 13.32, 15.34], [-0.75, 11.29, 15.36], [-3.48, 12.14, 15.76], [-3.27, 14.94, 16.0], [-2.82, 9.73, 16.4], [1.39, 10.56, 16.48], [-0.48, 14.02, 16.69], [1.75, 12.64, 17.94], [-2.13, 11.78, 18.07], [2.68, 9.35, 18.48], [-0.11, 10.05, 18.51], [-2.51, 14.31, 19.0], [-5.29, 15.03, 19.49], [-0.21, 12.67, 19.47], [3.24, 11.55, 19.72], [-1.83, 10.41, 20.76], [1.51, 9.34, 20.95], [-3.69, 13.73, 21.16], [0.73, 14.43, 21.4], [1.2, 11.94, 21.83], [-1.59, 12.66, 22.11], [3.45, 10.33, 22.35], [-3.52, 15.98, 22.54], [-1.24, 14.83, 23.56], [2.16, 13.78, 23.73], [-0.06, 11.43, 23.97], [-2.87, 12.15, 24.23], [-5.47, 16.4, 24.67], [2.07, 10.34, 24.94], [-3.2, 14.73, 25.17], [0.19, 13.67, 25.34], [2.39, 12.54, 26.35], [-1.45, 11.42, 26.61], [0.51, 15.89, 26.82], [-2.28, 16.52, 27.04], [-1.65, 14.07, 27.53], [-4.57, 14.82, 27.66], [0.45, 12.33, 27.98], [3.85, 11.44, 28.1], [9.59, 8.26, 1.31], [5.07, 7.63, 1.55], [4.71, 10.16, 1.89], [7.44, 9.39, 2.21], [2.36, 11.89, 2.5], [6.2, 12.82, 2.63], [7.07, 7.22, 3.65], [10.95, 8.33, 3.84], [5.87, 10.64, 4.07], [8.71, 9.96, 4.31], [8.15, 12.42, 4.78], [3.75, 11.71, 5.0], [5.95, 14.08, 5.26], [5.63, 8.38, 5.43], [3.38, 9.53, 6.46], [7.26, 10.57, 6.64], [2.19, 12.94, 6.88], [5.02, 12.24, 7.13], [7.57, 7.97, 7.58], [7.32, 14.0, 7.83], [5.34, 9.62, 8.06], [9.21, 10.66, 8.24], [6.96, 11.82, 9.26], [3.58, 12.86, 9.45], [8.84, 8.49, 9.71], [1.34, 14.52, 9.94], [3.89, 10.26, 10.4], [6.73, 9.58, 10.65], [8.92, 11.87, 10.88], [5.53, 12.96, 11.06], [3.35, 14.14, 12.05], [10.24, 8.33, 12.22], [5.14, 10.81, 12.53], [7.86, 10.03, 12.87], [7.53, 12.55, 13.21], [2.93, 12.05, 13.38], [5.0, 8.54, 13.89], [5.23, 14.21, 13.87], [9.94, 9.59, 14.54], [8.74, 13.25, 15.35], [6.57, 11.28, 15.42], [3.74, 12.12, 15.69], [3.53, 14.74, 16.38], [4.42, 9.75, 16.48], [8.74, 10.59, 16.54], [6.78, 14.12, 16.58], [9.06, 12.69, 17.96], [5.18, 11.79, 18.07], [10.23, 9.28, 18.39], [7.3, 10.04, 18.53], [4.82, 14.29, 19.02], [2.02, 14.92, 19.24], [7.08, 12.68, 19.46], [10.4, 11.52, 19.79], [5.45, 10.5, 20.76], [8.82, 9.33, 20.94], [3.55, 13.74, 21.14], [8.01, 14.44, 21.42], [8.47, 11.95, 21.85], [5.68, 12.7, 22.12], [10.73, 10.29, 22.38], [3.79, 15.98, 22.55], [6.04, 14.84, 23.58], [9.44, 13.77, 23.74], [7.2, 11.42, 23.98], [4.4, 12.16, 24.23], [1.81, 16.39, 24.68], [9.34, 10.34, 24.93], [4.08, 14.72, 25.17], [7.47, 13.67, 25.35], [9.67, 12.54, 26.36], [5.83, 11.41, 26.61], [7.8, 15.89, 26.82], [5.0, 16.52, 27.04], [5.63, 14.07, 27.53], [2.71, 14.82, 27.66], [7.72, 12.33, 27.98], [11.13, 11.43, 28.1], [0.15, 5.14, 2.98], [3.52, 4.64, 3.08], [1.38, 1.93, 3.22], [4.77, 1.45, 3.32], [3.73, 7.43, 5.81], [-0.15, 6.92, 5.9], [4.95, 4.24, 6.04], [1.08, 3.75, 6.13], [3.11, 2.98, 8.63], [6.53, 2.49, 8.73], [1.26, 6.54, 8.87], [4.68, 6.05, 8.95], [-0.58, 5.3, 11.46], [2.82, 4.81, 11.52], [0.68, 2.09, 11.67], [4.07, 1.59, 11.77], [3.02, 7.63, 14.3], [-0.84, 7.06, 14.56], [4.35, 4.39, 14.38], [0.43, 3.87, 14.56], [1.06, 8.66, 17.34], [6.33, 4.48, 17.53], [0.91, 5.82, 20.05], [4.78, 6.32, 20.06], [-0.36, 8.98, 20.24], [6.6, 2.71, 20.37], [4.56, 3.49, 22.85], [1.16, 3.96, 22.95], [3.34, 6.64, 23.08], [-0.06, 7.15, 23.17], [5.18, 7.92, 25.66], [1.78, 8.38, 25.76], [-0.27, 4.36, 25.91], [3.58, 4.82, 26.0], [-2.93, 11.88, 2.98], [0.44, 11.38, 3.08], [-1.7, 8.67, 3.22], [1.69, 8.19, 3.32], [0.65, 14.17, 5.81], [-3.23, 13.67, 5.9], [1.88, 10.98, 6.04], [-2.0, 10.49, 6.13], [0.04, 9.72, 8.64], [3.44, 9.22, 8.73], [-1.8, 13.28, 8.86], [1.6, 12.78, 8.95], [-3.65, 12.04, 11.45], [-0.26, 11.53, 11.54], [-2.39, 8.81, 11.69], [0.96, 8.33, 11.8], [-0.1, 14.33, 14.22], [-4.0, 13.8, 14.57], [1.3, 11.17, 14.44], [-2.66, 10.67, 14.58], [1.53, 14.65, 17.21], [-1.97, 15.36, 17.36], [-0.2, 11.79, 17.37], [3.34, 11.08, 17.49], [-2.18, 12.55, 20.01], [1.7, 12.97, 20.09], [-3.51, 15.72, 20.24], [3.53, 9.43, 20.34], [1.48, 10.2, 22.86], [-1.91, 10.7, 22.94], [0.26, 13.38, 23.07], [-3.14, 13.88, 23.15], [2.1, 14.65, 25.66], [-1.3, 15.12, 25.75], [-3.34, 11.11, 25.9], [0.5, 11.56, 26.0], [4.35, 11.88, 2.98], [7.72, 11.38, 3.08], [5.58, 8.67, 3.22], [8.97, 8.19, 3.32], [7.93, 14.17, 5.82], [4.05, 13.67, 5.9], [9.15, 10.98, 6.04], [5.28, 10.49, 6.13], [7.32, 9.72, 8.65], [10.72, 9.22, 8.73], [5.47, 13.27, 8.87], [8.87, 12.77, 8.96], [3.63, 12.02, 11.46], [7.0, 11.52, 11.57], [4.85, 8.83, 11.71], [8.22, 8.31, 11.8], [7.26, 14.34, 14.27], [3.32, 13.8, 14.45], [8.52, 11.13, 14.48], [4.68, 10.55, 14.76], [8.76, 14.71, 17.24], [5.23, 15.4, 17.35], [7.11, 11.76, 17.42], [10.58, 11.2, 17.54], [5.11, 12.55, 20.02], [8.96, 12.99, 20.13], [3.85, 15.72, 20.23], [10.79, 9.44, 20.38], [8.75, 10.2, 22.85], [5.35, 10.72, 22.93], [7.54, 13.39, 23.09], [4.14, 13.9, 23.15], [9.38, 14.66, 25.66], [5.98, 15.12, 25.75], [3.94, 11.11, 25.9], [7.78, 11.55, 26.0], [2.9, 5.38, 17.2]], "top_of_the_easiest_route_A": [[-1.6, 3.82, 0.24], [0.1, 6.03, 0.84], [3.37, 4.89, 0.87], [-1.16, 10.01, 29.4], [-0.01, 6.81, 29.51], [4.21, 7.61, 29.58], [2.08, 9.32, 29.64], [4.9, 5.2, 30.26], [2.14, 6.07, 30.63], [7.23, 4.02, 30.65], [-4.68, 10.56, 0.24], [-2.97, 12.77, 0.84], [0.3, 11.63, 0.87], [-4.24, 16.74, 29.4], [-3.08, 13.55, 29.51], [1.14, 14.35, 29.58], [-1.0, 16.06, 29.64], [1.83, 11.94, 30.26], [-0.93, 12.81, 30.63], [4.15, 10.76, 30.65], [2.6, 10.56, 0.24], [4.31, 12.77, 0.84], [7.58, 11.63, 0.87], [3.04, 16.74, 29.4], [4.2, 13.55, 29.51], [8.42, 14.35, 29.58], [6.28, 16.06, 29.64], [9.11, 11.94, 30.26], [6.35, 12.81, 30.63], [11.43, 10.76, 30.65], [3.79, 2.83, 0.18], [-0.14, 2.33, 0.31], [2.02, 6.42, 0.31], [-1.9, 5.86, 0.51], [5.4, 6.16, 28.51], [1.6, 5.6, 28.62], [0.35, 8.75, 28.68], [4.1, 9.41, 28.82], [0.71, 9.57, 0.18], [-3.21, 9.07, 0.31], [-1.05, 13.16, 0.31], [-4.97, 12.6, 0.51], [2.32, 12.9, 28.51], [-1.48, 12.34, 28.62], [-2.73, 15.49, 28.68], [1.02, 16.15, 28.82], [7.99, 9.57, 0.18], [4.07, 9.07, 0.31], [6.23, 13.16, 0.31], [2.31, 12.6, 0.51], [9.6, 12.9, 28.51], [5.8, 12.34, 28.62], [4.55, 15.49, 28.68], [8.3, 16.15, 28.82], [5.38, 1.52, 1.31], [0.87, 0.89, 1.56], [0.51, 3.42, 1.89], [3.24, 2.65, 2.22], [-1.84, 5.15, 2.5], [2.0, 6.08, 2.64], [2.87, 0.48, 3.65], [6.75, 1.59, 3.85], [1.67, 3.9, 4.07], [4.52, 3.22, 4.32], [3.96, 5.69, 4.79], [-0.45, 4.97, 5.01], [1.75, 7.35, 5.27], [1.43, 1.64, 5.44], [-0.82, 2.79, 6.46], [3.06, 3.83, 6.64], [-2.0, 6.2, 6.88], [0.83, 5.51, 7.14], [3.36, 1.23, 7.6], [3.14, 7.28, 7.85], [1.14, 2.89, 8.06], [5.02, 3.94, 8.24], [2.76, 5.09, 9.28], [-0.63, 6.12, 9.45], [4.67, 1.76, 9.69], [-2.82, 7.8, 9.94], [-0.32, 3.53, 10.4], [2.53, 2.82, 10.63], [4.74, 5.12, 10.87], [1.33, 6.26, 11.07], [-0.86, 7.4, 12.08], [6.07, 1.63, 12.2], [0.94, 4.09, 12.52], [3.66, 3.31, 12.83], [3.3, 5.85, 13.16], [-1.3, 5.22, 13.36], [0.81, 1.85, 13.8], [1.03, 7.46, 13.92], [5.7, 2.84, 14.56], [4.6, 6.44, 15.2], [2.38, 4.52, 15.37], [-0.45, 5.28, 15.69], [-0.89, 7.91, 16.25], [0.3, 2.85, 16.49], [4.54, 3.93, 16.5], [2.8, 7.1, 16.57], [4.89, 5.95, 17.97], [0.97, 5.03, 18.03], [5.93, 2.57, 18.4], [3.12, 3.27, 18.46], [0.51, 7.54, 19.05], [-2.24, 8.19, 19.21], [2.87, 5.88, 19.45], [6.26, 4.78, 19.76], [1.24, 3.66, 20.73], [4.58, 2.54, 20.88], [-0.72, 6.97, 21.16], [3.77, 7.68, 21.39], [4.28, 5.19, 21.84], [1.46, 5.92, 22.08], [6.5, 3.52, 22.36], [-0.44, 9.23, 22.54], [1.81, 8.08, 23.56], [5.23, 7.05, 23.74], [3.0, 4.69, 23.97], [0.19, 5.4, 24.22], [-2.41, 9.64, 24.67], [5.12, 3.59, 24.92], [-0.14, 7.97, 25.16], [3.26, 6.93, 25.35], [5.46, 5.79, 26.35], [1.62, 4.68, 26.61], [3.59, 9.15, 26.82], [0.78, 9.77, 27.03], [1.42, 7.33, 27.53], [-1.5, 8.07, 27.66], [3.52, 5.58, 27.98], [6.93, 4.69, 28.11], [2.31, 8.26, 1.31], [-2.21, 7.63, 1.56], [-2.57, 10.16, 1.89], [0.16, 9.39, 2.22], [-4.92, 11.89, 2.5], [-1.08, 12.82, 2.64], [-0.2, 7.22, 3.66], [3.67, 8.33, 3.86], [-1.4, 10.64, 4.08], [1.44, 9.96, 4.32], [0.88, 12.42, 4.79], [-3.52, 11.71, 5.01], [-1.32, 14.09, 5.27], [-1.64, 8.38, 5.44], [-3.89, 9.54, 6.47], [-0.01, 10.58, 6.65], [-5.08, 12.94, 6.89], [-2.24, 12.24, 7.14], [0.3, 7.98, 7.61], [0.05, 14.01, 7.83], [-1.92, 9.64, 8.07], [1.95, 10.67, 8.26], [-0.3, 11.83, 9.29], [-3.7, 12.86, 9.45], [1.58, 8.51, 9.74], [-5.93, 14.53, 9.98], [-3.38, 10.27, 10.4], [-0.53, 9.59, 10.66], [1.67, 11.88, 10.88], [-1.74, 12.99, 11.07], [-3.96, 14.11, 12.06], [2.98, 8.37, 12.28], [-2.1, 10.81, 12.51], [0.61, 10.09, 12.85], [0.3, 12.67, 13.21], [-4.2, 11.9, 13.44], [-2.29, 8.55, 13.85], [-2.04, 14.18, 13.81], [2.61, 9.64, 14.67], [1.58, 13.42, 15.4], [-0.85, 11.23, 15.22], [-3.46, 12.12, 15.76], [-3.7, 14.74, 16.39], [-2.88, 9.71, 16.45], [1.23, 10.92, 16.44], [-0.78, 13.9, 16.43], [1.66, 12.63, 18.12], [-2.15, 11.78, 18.13], [3.07, 8.93, 18.46], [-0.1, 10.14, 18.57], [-2.48, 14.28, 19.05], [-5.14, 14.91, 19.34], [-0.27, 12.7, 19.56], [3.16, 11.52, 19.98], [-1.9, 10.39, 20.76], [1.53, 9.36, 20.92], [-3.72, 13.71, 21.19], [0.73, 14.44, 21.47], [1.18, 11.94, 21.9], [-1.6, 12.64, 22.15], [3.46, 10.23, 22.43], [-3.51, 15.97, 22.54], [-1.25, 14.83, 23.58], [2.18, 13.76, 23.73], [-0.09, 11.4, 24.0], [-2.92, 12.12, 24.22], [-5.43, 16.41, 24.7], [2.06, 10.33, 24.94], [-3.2, 14.69, 25.19], [0.2, 13.67, 25.35], [2.39, 12.53, 26.35], [-1.46, 11.42, 26.61], [0.52, 15.89, 26.82], [-2.29, 16.52, 27.03], [-1.64, 14.08, 27.54], [-4.57, 14.81, 27.67], [0.45, 12.32, 27.98], [3.86, 11.44, 28.1], [9.59, 8.26, 1.31], [5.07, 7.63, 1.56], [4.71, 10.16, 1.89], [7.44, 9.39, 2.22], [2.36, 11.89, 2.5], [6.2, 12.82, 2.64], [7.07, 7.22, 3.65], [10.95, 8.33, 3.85], [5.87, 10.64, 4.07], [8.72, 9.96, 4.31], [8.15, 12.42, 4.79], [3.75, 11.71, 5.0], [5.96, 14.09, 5.27], [5.64, 8.38, 5.44], [3.39, 9.53, 6.48], [7.26, 10.56, 6.64], [2.2, 12.94, 6.89], [5.03, 12.24, 7.13], [7.57, 7.97, 7.6], [7.34, 14.01, 7.83], [5.35, 9.63, 8.08], [9.22, 10.67, 8.24], [6.96, 11.82, 9.26], [3.59, 12.83, 9.45], [8.86, 8.5, 9.72], [1.36, 14.53, 9.93], [3.9, 10.26, 10.44], [6.73, 9.57, 10.67], [8.93, 11.87, 10.85], [5.54, 12.98, 11.04], [3.31, 14.13, 12.03], [10.24, 8.36, 12.24], [5.15, 10.84, 12.57], [7.86, 10.06, 12.87], [7.53, 12.58, 13.16], [3.03, 11.96, 13.48], [5.03, 8.58, 13.86], [5.29, 14.1, 13.65], [10.0, 9.64, 14.53], [8.69, 13.19, 15.3], [6.52, 11.29, 15.38], [3.86, 12.5, 15.82], [3.94, 15.07, 15.89], [4.54, 9.58, 16.31], [8.67, 10.47, 16.5], [6.81, 14.1, 16.54], [9.05, 12.59, 17.94], [5.2, 11.63, 18.1], [10.02, 9.3, 18.47], [7.29, 10.01, 18.58], [4.42, 14.17, 18.53], [1.99, 14.94, 19.3], [7.03, 12.8, 19.41], [10.53, 11.51, 19.7], [5.44, 10.44, 20.73], [8.84, 9.28, 20.97], [3.64, 13.81, 21.05], [8.01, 14.42, 21.4], [8.44, 11.91, 21.78], [5.66, 12.65, 22.09], [10.74, 10.32, 22.34], [3.76, 15.97, 22.54], [6.03, 14.82, 23.54], [9.42, 13.74, 23.73], [7.22, 11.42, 23.97], [4.4, 12.15, 24.22], [1.81, 16.39, 24.66], [9.35, 10.34, 24.93], [4.09, 14.71, 25.15], [7.46, 13.66, 25.34], [9.67, 12.53, 26.35], [5.83, 11.43, 26.62], [7.79, 15.89, 26.82], [4.99, 16.52, 27.03], [5.62, 14.07, 27.53], [2.71, 14.81, 27.66], [7.73, 12.32, 27.98], [11.14, 11.44, 28.1], [0.15, 5.14, 2.99], [3.53, 4.64, 3.08], [1.38, 1.93, 3.22], [4.77, 1.45, 3.33], [3.74, 7.44, 5.83], [-0.14, 6.93, 5.92], [4.96, 4.25, 6.05], [1.08, 3.76, 6.14], [3.12, 2.99, 8.63], [6.54, 2.5, 8.73], [1.27, 6.56, 8.89], [4.68, 6.05, 8.98], [-0.58, 5.29, 11.46], [2.8, 4.8, 11.55], [0.63, 2.12, 11.68], [4.09, 1.62, 11.75], [3.11, 7.63, 14.28], [-0.91, 6.99, 14.41], [4.35, 4.43, 14.44], [0.54, 3.77, 14.77], [4.57, 8.0, 17.36], [2.91, 5.09, 17.38], [6.39, 4.49, 17.54], [0.88, 5.83, 19.98], [4.75, 6.25, 20.13], [-0.35, 9.0, 20.18], [6.57, 2.67, 20.37], [4.53, 3.44, 22.84], [1.15, 3.97, 22.92], [3.32, 6.66, 23.06], [-0.09, 7.14, 23.13], [5.16, 7.92, 25.66], [1.76, 8.37, 25.75], [-0.26, 4.36, 25.89], [3.57, 4.82, 25.99], [-2.93, 11.88, 2.99], [0.45, 11.38, 3.08], [-1.7, 8.67, 3.22], [1.7, 8.19, 3.33], [0.66, 14.17, 5.82], [-3.22, 13.67, 5.92], [1.88, 10.98, 6.05], [-1.98, 10.5, 6.14], [0.06, 9.73, 8.66], [3.46, 9.22, 8.76], [-1.8, 13.29, 8.89], [1.61, 12.78, 8.97], [-3.64, 12.04, 11.47], [-0.24, 11.58, 11.6], [-2.38, 8.85, 11.69], [0.99, 8.36, 11.84], [-0.07, 14.39, 14.42], [-3.93, 13.82, 14.56], [1.22, 11.22, 14.49], [-2.66, 10.63, 14.61], [2.77, 13.81, 17.09], [-1.95, 15.27, 17.37], [-0.2, 11.92, 17.46], [-2.2, 12.52, 20.07], [1.67, 12.99, 20.16], [-3.43, 15.71, 20.29], [3.51, 9.49, 20.29], [1.48, 10.18, 22.85], [-1.93, 10.67, 22.93], [0.26, 13.37, 23.11], [-3.14, 13.88, 23.18], [2.12, 14.65, 25.64], [-1.3, 15.12, 25.76], [-3.35, 11.1, 25.9], [0.5, 11.54, 26.0], [4.35, 11.88, 2.99], [7.73, 11.38, 3.08], [5.58, 8.67, 3.22], [8.97, 8.19, 3.33], [7.94, 14.18, 5.82], [4.06, 13.67, 5.9], [9.15, 10.99, 6.05], [5.29, 10.49, 6.14], [7.33, 9.72, 8.66], [10.72, 9.22, 8.72], [5.48, 13.28, 8.86], [8.88, 12.78, 8.96], [3.66, 12.01, 11.46], [7.01, 11.53, 11.57], [4.91, 8.85, 11.75], [8.27, 8.34, 11.84], [7.23, 14.33, 14.25], [3.37, 13.89, 14.2], [8.55, 11.15, 14.49], [4.57, 10.8, 14.83], [8.83, 14.58, 17.16], [5.43, 15.48, 17.22], [7.04, 11.69, 17.45], [10.61, 11.03, 17.5], [5.04, 12.44, 19.87], [8.97, 12.97, 20.08], [3.75, 15.73, 20.14], [10.81, 9.39, 20.33], [8.77, 10.2, 22.85], [5.34, 10.71, 22.91], [7.52, 13.36, 23.05], [4.15, 13.88, 23.1], [9.37, 14.64, 25.65], [5.97, 15.11, 25.74], [3.94, 11.11, 25.89], [7.78, 11.56, 25.99], [1.18, 8.73, 17.07]]}, "notes_on_the_results": {"doubts": ["For La in place of Hf, with one Hf vacancy, at the boundary: the two grains differ in potential, which draws its charge to one side, and which a real boundary's space charge would partly screen."]}, "run_times": ["search for forms and paths on the learned potential PET-MAD, 2 runs (239 to 395 atoms): 3 to 29,288 s each on 16 vCPUs (AMD EPYC, AMD EPYC 9755).", "r²SCAN relaxations of forms, paths and saddles in the DFT code, 78 runs (239 to 395 atoms): 12 to 315 s each on one H100.", "search for forms and paths on the learned potential PET-MAD, 18 runs (239 to 395 atoms): 2 to 13,161 s each on 8 vCPUs (AMD EPYC, AMD EPYC 9755, Intel Xeon).", "r²SCAN single point, with a search for lower electronic states, in the DFT code, 15 runs (239 to 396 atoms): 27 to 80 s each on one H100.", "HSE06 stresses of the perfect crystal, for its lattice, in the DFT code (12 atoms): 42 s on 16 vCPUs (AMD EPYC).", "HSE06 single point, with a search for lower electronic states, in the DFT code, 5 runs (239 to 396 atoms): 84 to 273 s each on one H100.", "r²SCAN electronic permittivity of the perfect crystal (12 atoms): 29 s on 16 vCPUs (AMD EPYC).", "DD-PBE0 stresses of the perfect crystal, for its lattice, in the DFT code (12 atoms): 34 s on 16 vCPUs (AMD EPYC).", "DD-PBE0 single point, with a search for lower electronic states, in the DFT code, 4 runs (239 to 396 atoms): 94 to 303 s each on one H100.", "PBEsol stresses of the perfect crystal, for its lattice, in the DFT code (12 atoms): 10 s on 16 vCPUs (AMD EPYC).", "PBEsol single point, with a search for lower electronic states, in the DFT code, 4 runs (239 to 396 atoms): 22 to 46 s each on one H100.", "r²SCAN band edges of the perfect crystal (12 atoms): 5 s on 16 vCPUs (AMD EPYC).", "HSE06 band edges of the perfect crystal (12 atoms): 14 s on 16 vCPUs (AMD EPYC).", "DD-PBE0 band edges of the perfect crystal (12 atoms): 16 s on 16 vCPUs (AMD EPYC).", "PBEsol band edges of the perfect crystal (12 atoms): 4 s on 16 vCPUs (AMD EPYC).", "r²SCAN relaxations of forms, paths and saddles in the DFT code, 49 runs (239 atoms): 110 to 3,281 s each on 16 vCPUs (AMD EPYC).", "r²SCAN single point, with a search for lower electronic states, in the DFT code (239 atoms): 28 s on one H200.", "DD-PBE0 single point, with a search for lower electronic states, in the DFT code, 2 runs (239 to 240 atoms): 90 to 99 s each on one H200.", "PBEsol single point, with a search for lower electronic states, in the DFT code, 2 runs (239 to 240 atoms): 17 to 21 s each on one H200.", "HSE06 single point, with a search for lower electronic states, in the DFT code (240 atoms): 86 s on one H200."]}